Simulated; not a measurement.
{"formula": "ZrCr2", "space_group": "Fd-3m", "property": "relaxed structure and ground state", "method": {"name": "optB88-vdW", "program": "VASP 6.6.1", "in_general": "The crystal is relaxed with density functional theory in VASP, a plane-wave PAW code, using optB88-vdW, a nonlocal van der Waals functional, with spin. DFT starts from a learned potential's guess (PET-MAD or PET-OMat) where that lies near the starting structure, and from the starting structure too where the guess goes far. A few collinear magnetic orders are tried wherever a moment survives, and the relaxation keeps the starting symmetry unless such an order lowers it. All this is at 0 K, for perfectly ordered crystals, without zero-point energy, spin–orbit coupling or a Hubbard U. VASP gives the energies, forces and stresses, and our own optimiser moves the atoms and the cell, with the stress corrected for the finite cutoff."}, "values": {"volume_Å3_per_atom": 14.99, "density_g_per_cm3": 7.21, "formation_energy_eV_per_atom": -0.039, "band_gap_eV": 0.0, "magnetic_order": "none"}, "structure": {"origin_choice": 2, "cell": {"a": 7.113}, "sites": [["Zr", "8a", 0.125, 0.125, 0.125], ["Cr", "16d", 0.5, 0.5, 0.5]], "relaxed_in": "optB88-vdW", "starting_structure": "a measured one from the Crystallography Open Database", "before_relaxation": {"space_group": "Fd-3m", "origin_choice": 2, "cell": {"a": 7.215}, "sites": [["Zr", "8a", 0.125, 0.125, 0.125], ["Cr", "16d", 0.5, 0.5, 0.5]]}}, "measured": ["Measured at an unlisted temperature: a = 7.215 Å (Doklady Akademii Nauk SSSR 161, 1378, 1965; COD 1524738). The relaxed volume is 4.2% smaller."], "notes_on_the_results": {"notes": ["Relaxed ZrCr₂: space group Fd-3m, 6 atoms in the primitive cell, 14.99 Å³ per atom, 7.21 g/cm³", "Neighbours: Zr has 12 Cr at 2.95 Å and 4 Zr at 3.08 Å. Cr has 6 Cr at 2.51 Å and 6 Zr at 2.95 Å [icosahedron].", "Formation energy: −0.039 eV per atom, from hcp Zr (space group P6_3/mmc) and antiferromagnetic bcc Cr (space group Im-3m).", "Magnetism: no moments. No lower state came from starting with parallel or opposed spins.", "Band gap (optB88-vdW): none, so it is a metal. The density of states at the Fermi level, averaged over about 0.1 eV, is 0.64 per eV per atom."]}, "run_times": {"this_calculation": ["VASP, optB88-vdW single point, 16 runs: from 25 s (6 atoms, 432 k-points, light settings) to 14 min (12 atoms, 108 k-points, spin-polarised, light settings) on 16 vCPUs, summing to 53 min.", "The learned potential PET-OMat, finite-difference Hessian to precondition DFT's relaxation (6 atoms): 7 s on 4 vCPUs (Intel Xeon).", "VASP, optB88-vdW relaxation (6 atoms, 6×6×6 k-mesh, 3 steps): 1.8 min on 16 vCPUs (Intel Xeon).", "VASP, optB88-vdW single point with band energies (6 atoms, 8×8×8 k-mesh, bands at 68 k-points): 79 s on 16 vCPUs (Intel Xeon).", "Together these used 15 vCPU-hours."]}}